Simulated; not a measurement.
{"film": "amorphous In–Ga oxide (In:Ga = 3:1)", "defect": "a proton", "series": "Protons in whole cells of amorphous In–Ga–Zn oxides, from film to film", "method": "Plane-wave PAW DFT in our DFT code, at the one k-point (¼, ¼, ¼) and at the film's own fixed lattice. r²SCAN found the structures, with the middle of a smooth cutoff at 330 eV in the searches and then at 540 eV. HSE06, DD-PBE0 and HISS are single points at those structures, at 510 eV. DD-PBE0 has 1/ε∞ = 0.255 of exact exchange, by the film's calculated ε∞, and HISS is a double range-separated hybrid. An even number of electrons was relaxed without spin, and then tested for a lower magnetic state in r²SCAN, but not in the hybrids. \"HSE06, relaxed\" has each structure converged again in HSE06. The search alone was at the k-point (½, ½, ½). A site is named by the metals about its O in the perfect film. The proton was relaxed from three starts on every O, and from more on the lower ones, with no anneal of the film. The hydride was relaxed in holes throughout the cell, and again about the lowest. A minimum or a hop wasn't kept if its atoms that move over 0.5 Å are 20 or more, and form a chain across the cell, and so join their own images. A glass can relax for good when it's disturbed. So at low or limiting minima the defect was undone and the film relaxed, and any gain of over 0.05 eV was added back there, and at each minimum that is nearer to that film than to the first. That test can miss a gain, so a low site may still owe some of its depth to one. It can also find a gain that a form hadn't taken, which puts that form too high. At −1, H was also searched throughout the cell as a hydroxyl beside two electrons that metals trap, mostly by drawing two metals together as the O between them made way. That search was at (¼, ¼, ¼), and passed over any form whose undoing left the glass itself lower. Each such form has its own correction for images. It had no hops, so how fast it arises is unknown. The table's energies are r²SCAN single points at 540 eV on the search's structures. An O's lowest minimum may also be one that the search for hops came upon, and the low sites were searched hardest. The cell's lowest were relaxed again at 540 eV. A linear fit of ours, of the hybrids' energies to interatomic distances, then picked any further minima of charge +1 that a hybrid might put under the lowest, and up to three of those were converged too. One was passed over if it lay in another relaxed film, or if its own or a neighbour's undoing showed a gain in r²SCAN, or by that fit one of over half its depth in a hybrid. No value is the fit's. A formation energy has the Fermi level at the same method's conduction edge, with the atoms at rest, counts O from ½O₂ and H from ½H₂, and has Kumagai and Oba's correction for a charge's images, as the mean over the cell's converged structures at that charge. The level is the Fermi level at which the lowest forms that were found at the two charges tie, wherever they lie in the cell. It's counted from that edge, so one in the gap is negative. Lengths, charges and harmonic wavenumbers are r²SCAN's. In, Ga and Zn count as bonded to O within 2.65, 2.35 and 2.5 Å, and to H within 2.45, 2.2 and 2.25. A bond to O is broken or made if it passes that by 0.15 Å on both sides.", "film's_making": "The film is modelled by 8 cubic, periodic and stoichiometric cells of 180 atoms, with no surface and no hydrogen of their own. A learned potential cooled each from a melt, at 10 K/ps from 1,900 to 700 K, at no pressure. r²SCAN relaxed the cells to zero pressure, though a cube keeps a shear stress of about 1 GPa, and aged them: it put a vacancy (neutral, and +2) or a proton at each O, or a hydride beside each metal atom, relaxed, undid that and relaxed again, and kept any form that was over 0.04 eV lower with no O–O or metal–metal bond. A wider search can still find lower ones. A sputtered or ALD film isn't made so, and its structure may differ.", "known_errors": "In six cells of different compositions, r²SCAN's search for the proton went on with more starts at every O and about 70% more hops, which lowered the lowest site in one, by 0.06 eV. An anneal by a learned potential, of 32 ps at up to 900 K, then led to a deeper site in two, by 0.12 and 0.18 eV (9 and 15% of the long-range barrier), or in all six, by up to 0.5, if changes that span the cell count. None of those cells was of lowered density. Some of a site's depth in a hybrid may be a gain of the film's that r²SCAN lacks. The remaining tests were of defects at single sites in such films. Forms in five compositions were relaxed again in cells eight times as large, in r²SCAN at the lower cutoff and with no new search. Some bare vacancies then gave their electrons to the band, and fell by 0.4 to 1.5 eV (30% of r²SCAN's gap or more), so the small cell can hold forms that a film wouldn't. They were all three neutral ones whose filled level lay within 0.3 eV of the conduction edge, three of 13 from there to 0.7, and seven of nine at +1 within 0.6, but none of 13 deeper forms. With electrons kept at the defect, 39 levels moved by 0.05 eV (root mean square; 4% of that gap), and 81 formation energies by 0.06, but 20 others, in which more than five atoms move over 0.5 Å, by 0.18 (15%). At the same structures, 16 r²SCAN levels differed in VASP by 0.04 eV, and 40 formation energies by 0.07 (root mean squares; 3 and 5% of the gap). From each method's conduction edge, 29 levels lay on average 0.57 eV higher in r²SCAN than in the RPA with G₀W₀'s edge, and 0.40 higher in HSE06 (19 and 14% of G₀W₀'s gap). DD-PBE0's and HISS's differed from the RPA's by 2 and 5% of it (root mean squares), though their gaps are 17% wider. Those tests were made before the hydroxyl was searched at −1. With about twice the starts its energy stayed within 0.05 eV at 17 of 24 sites, fell at six, by up to 0.3 eV (about 25% of r²SCAN's gap), and rose at one, by 0.4. A site then also starts from the whole cell's other minima, which lowered about one in eight, by a median of 0.3 eV and up to 1.2. Others may be missed by as much. In cells eight times as large, 20 forms with two electrons trapped beside one H were relaxed again too. Five of the nine whose filled level lay over r²SCAN's conduction edge or within 0.3 eV of it gave them to the band, but none of 11 deeper ones. With their electrons kept, their levels moved by 0.05 eV (root mean square; 3% of r²SCAN's gap). With the hydroxyl, 13 r²SCAN levels differed in VASP by 0.02 eV (2% of the gap), and 11 lay on average 0.57 eV over the RPA's, HSE06's 0.36 over, DD-PBE0's 0.04 under and HISS's 0.06 over (19, 12, 1 and 2% of G₀W₀'s gap). The correction for images puts its whole charge at the H, which by a model of two point charges lowers its level by about 0.02 eV.", "lab_check": "We found no measured thermodynamic level or formation energy of this defect in an amorphous film, so those and their trends with composition are unchecked. r²SCAN and HSE06 make H a shallow donor in crystalline ZnO, In₂O₃ and β-Ga₂O₃, as H or muonium is observed to be, while DD-PBE0 and HISS put its (+1/−1) level 0.3 eV under β-Ga₂O₃'s conduction edge. In dense amorphous InGaZnO₄ each method makes the lowest H⁺ stabler than the lowest H⁻ up to the conduction edge, in all eight cells, and in HSE06 no neutral atom was stable at any of 58 sites, as measured carriers and muons imply. A hydroxyl beside two trapped electrons, which was searched after that check, is stabler than the cell's lowest H⁺ at the edge in one of them in DD-PBE0 and HISS, and in none in r²SCAN or HSE06. With no bar set, H⁻'s filled level there (at the 50 or so sites where it stood out from the valence band) was on average 27% shallower in HSE06 than a measured state that grows with H but may be OH's, and 3 to 6% deeper in HISS and DD-PBE0. Five of hydrogen's harmonic wavenumbers in crystalline ZnO and In₂O₃ were 5.3% from measured ones in r²SCAN (root mean square, with the stretches' anharmonicity taken out), which just misses our bar of 5%. HSE06's gap of amorphous InGaZnO₄ is 21% under measured ones, and DD-PBE0's and HISS's are 8 to 9% over.", "cell": {"name": "cell 8", "atoms": "In54 Ga18 O108", "side_Å": 13.25, "film's_density_g/cm³": 6.51, "defects_per_cm³": "4e+20"}, "table_in_r²SCAN": {"columns": "the O and its metals; and at its lowest minimum, H's distances to that O and to the next in Å, the furthest move of an atom of the film in Å, and the energy. Energies are in eV, over the table's lowest.", "rows": ["72 In2Ga 0.981 1.83 0.7 0.83", "73 In4 1.022 1.58 0.9 0.97", "74 In2Ga2 1.001 1.65 0.6 0.82", "75 In3 0.972 2.06 1.0 0.43", "76 In2Ga 0.980 2.12 0.2 1.01", "77 In2Ga 1.036 1.48 0.4 0.83", "78 In2Ga2 0.983 1.76 0.8 1.15", "79 In3Ga 0.974 1.94 0.5 0.96", "80 In2Ga 0.973 2.03 0.3 1.09", "81 In4 1.025 1.57 0.9 1.93", "82 In3Ga 0.983 1.84 0.7 0.75", "83 In3 0.983 2.24 0.3 0.86", "84 In3Ga 0.995 1.72 0.6 1.22", "85 In2Ga 0.970 2.29 0.4 0.00", "86 In3Ga 0.998 1.71 0.4 1.10", "87 In3 1.017 1.58 1.1 0.52", "88 In4 0.980 2.05 0.6 1.72", "89 In3 0.978 2.23 0.2 0.65", "90 In4 0.982 1.93 0.3 1.74", "91 In3Ga 0.976 2.15 0.9 1.82", "92 In3Ga 0.999 1.55 0.4 1.42", "93 In4 0.981 1.92 1.4 1.28", "94 In4 0.969 2.09 0.8 1.48", "95 In2Ga 0.994 1.75 0.3 0.93", "96 In2Ga 0.975 2.11 0.7 0.62", "97 In3Ga 0.986 1.80 0.5 0.94", "98 In3 0.970 2.18 0.7 0.86", "99 InGa2 1.026 1.51 0.7 1.01", "100 In3Ga 0.986 1.85 0.5 1.75", "101 InGa2 0.984 2.03 1.1 0.49", "102 In2Ga 1.002 1.57 0.6 0.91", "103 In2Ga 1.000 1.78 0.6 1.02", "104 In2Ga 1.030 1.55 0.5 0.84", "105 In2Ga2 1.000 1.66 0.9 1.04", "106 In4 1.011 1.67 0.4 0.72", "107 In2Ga 0.978 2.05 0.6 1.10", "108 InGa2 1.019 1.59 0.6 0.70", "109 In2Ga2 1.012 1.60 0.7 0.65", "110 In3 0.979 2.15 0.3 0.38", "111 In3 1.010 1.63 1.0 0.83", "112 In3Ga 0.980 2.10 0.7 1.27", "113 In2Ga 0.972 2.31 0.5 0.72", "114 In4 0.972 1.91 0.7 0.89", "115 In2Ga2 1.010 1.61 0.4 0.90", "116 In3Ga 1.000 1.54 0.7 0.66", "117 In3Ga 0.978 2.29 0.5 1.29", "118 In2Ga 0.973 2.69 0.3 1.26", "119 In2Ga 0.977 1.98 1.1 0.68", "120 In4 0.976 2.01 0.3 1.45", "121 In2Ga 1.047 1.45 0.5 0.86", "122 In4 0.987 1.70 0.7 1.44", "123 In2Ga2 1.002 1.72 1.1 0.89", "124 In3Ga 0.988 1.68 0.8 1.44", "125 In3 0.992 1.82 0.5 0.77", "126 In3 0.993 1.83 0.8 1.05", "127 In4 1.025 1.51 0.5 0.84", "128 In3Ga 0.986 1.86 0.7 1.67", "129 In3Ga 1.027 1.53 0.9 1.20", "130 Ga3 0.981 1.68 0.5 0.83", "131 In4 0.975 2.42 0.6 1.30", "132 In3Ga 0.999 1.70 0.5 1.28", "133 In2Ga 1.000 1.74 0.4 0.89", "134 In2Ga 0.973 2.35 0.4 1.37", "135 In3Ga 1.001 1.73 0.7 0.57", "136 In2Ga 0.987 1.81 0.8 0.51", "137 In3Ga 0.975 2.27 0.5 1.58", "138 In4 0.988 2.00 0.5 1.16", "139 In3Ga 0.976 2.13 0.5 2.00", "140 In3 0.978 2.18 0.3 0.66", "141 In3Ga 0.974 2.09 0.7 1.15", "142 In3Ga 0.975 2.02 1.3 0.52", "143 In4 0.978 1.96 0.6 1.27", "144 In3Ga 0.981 2.03 0.9 1.38", "145 In3 1.007 1.66 0.5 0.93", "146 In3Ga 0.976 1.90 0.4 0.68", "147 In4 0.996 1.74 0.9 0.88", "148 In4 0.998 1.65 0.3 1.38", "149 In3 0.983 1.85 0.6 0.70", "150 In4 0.968 2.17 0.8 0.78", "151 In3Ga 0.973 2.28 0.3 1.80", "152 In2Ga 0.981 2.22 0.9 1.73", "153 In3Ga 0.989 1.75 0.8 0.80", "154 In2Ga 1.080 1.37 1.2 0.43", "155 In2Ga 1.011 1.64 1.2 1.44", "156 In4 1.049 1.45 0.6 1.31", "157 In4 1.020 1.55 0.9 1.05", "158 In4 1.040 1.53 0.4 1.35", "159 In2Ga 1.020 1.56 0.5 0.90", "160 In3Ga 1.052 1.45 0.5 1.91", "161 In3 0.964 2.41 0.3 0.99", "162 InGa 0.985 1.86 1.2 0.37", "163 In3Ga 0.981 2.05 0.8 1.53", "164 In4 0.974 2.33 0.9 0.67", "165 In3Ga 0.984 2.06 0.6 1.96", "166 InGa2 1.012 1.76 0.4 1.44", "167 In2Ga 0.970 2.18 1.5 0.61", "168 In2Ga 0.989 1.82 0.2 0.55", "169 In3 0.979 1.88 0.8 0.48", "170 In3Ga 0.994 1.54 0.9 1.06", "171 In4 0.974 1.95 0.3 1.34", "172 In3Ga 1.018 1.53 0.7 1.10", "173 In3Ga 0.976 2.17 0.6 1.28", "174 In2Ga2 0.976 1.77 0.6 2.01", "175 In3Ga 1.031 1.50 0.7 1.61", "176 In4 0.973 2.10 0.4 0.65", "177 In2Ga 0.994 1.66 1.2 0.48", "178 In3Ga 1.011 1.62 0.5 1.44", "179 In4 1.030 1.56 0.9 0.97"], "mean_eV": 1.05, "standard_deviation_eV": 0.42, "mean_by_metals_eV": {"In3": "0.72 at 14 sites", "In2Ga": "0.86 at 25 sites", "InGa2": "0.91 at 4 sites", "In2Ga2": "1.07 at 7 sites", "In4": "1.19 at 24 sites", "In3Ga": "1.29 at 32 sites"}}, "cell's_gap_eV": {"r²SCAN": 1.32, "HSE06": 2.29, "DD-PBE0": 3.03, "HISS": 3.22, "HSE06, relaxed": 2.32}, "lowest_at_charge_+1": [{"site": "O 85 (In2Ga)", "its_metals_in_the_perfect_film_(and_how_many_O_each_has)": "Ga at 1.90 Å (5 O), In at 2.13 Å (6 O), In at 2.18 Å (6 O)", "hydrogen_is": "a hydroxyl", "hydrogen": [{"nearest_O_Å": 0.97, "next_O_Å": 2.29, "between_those_O_Å": 3.16, "nearest_O's_metals": "Ga at 1.99 Å (5 O), In at 2.24 Å (6 O), In at 2.55 Å (6 O)", "Bader_charge_e": 0.6}], "H's_wavenumbers_cm⁻¹": [3663, 823, 674], "film's_change": {"furthest_move": "O by 0.36 Å"}, "atoms_within_3.5_Å_xyz": "H 0.00 0.00 0.00; O -0.69 0.61 -0.30; O 1.80 -1.32 -0.52; Ga 0.00 2.06 -1.48; O 2.00 0.92 1.42; In -1.23 2.04 1.34; O -0.87 0.39 2.56; O 0.83 -2.07 1.67; Ga 0.64 -2.73 -0.02; O 1.31 1.16 -2.46; Ga 2.11 -0.50 -2.13; O -0.03 3.27 -0.01; In 2.80 -1.04 1.38; In -2.98 0.60 -1.42; O -1.42 1.50 -2.68; O -0.87 -3.24 -0.93", "formation_energy_eV": {"r²SCAN": -1.69, "HSE06": -1.58, "DD-PBE0": -1.27, "HISS": -1.32, "HSE06, relaxed": -1.54}}, {"site": "O 85 (In2Ga)", "its_metals_in_the_perfect_film_(and_how_many_O_each_has)": "Ga at 1.90 Å (5 O), In at 2.13 Å (6 O), In at 2.18 Å (6 O)", "hydrogen_is": "a hydroxyl", "hydrogen": [{"nearest_O_Å": 0.969, "next_O_Å": 2.3, "between_those_O_Å": 3.16, "nearest_O's_metals": "Ga at 1.99 Å (5 O), In at 2.25 Å (6 O), In at 2.54 Å (6 O)", "Bader_charge_e": 0.6}], "H's_wavenumbers_cm⁻¹": [3679, 805, 659], "film's_change": {"furthest_move": "O by 0.65 Å", "move_over_0.5_Å": "2 O", "bonds_broken": "2 In–O", "bonds_made": "2 In–O"}, "atoms_within_3.5_Å_xyz": "H 0.00 0.00 0.00; O -0.67 0.62 -0.32; O 1.83 -1.30 -0.53; Ga 0.04 2.07 -1.49; O 2.03 0.97 1.43; O -0.87 0.40 2.53; In -1.21 2.07 1.31; O 0.85 -2.04 1.65; Ga 0.67 -2.71 -0.03; O 1.35 1.19 -2.48; Ga 2.13 -0.49 -2.15; O 0.05 3.26 -0.02; In 2.82 -1.00 1.37; In -2.96 0.63 -1.43; O -1.39 1.52 -2.69; O -0.86 -3.21 -0.92", "formation_energy_eV": {"r²SCAN": -1.62, "HSE06": -1.55, "DD-PBE0": -1.24, "HISS": -1.34, "HSE06, relaxed": -1.52}}], "lowest_H⁻_at_charge_−1,_from_168_starts": [{"hydrogen_is": "H on metal", "hydrogen": [{"nearest_O_Å": 2.36, "its_metals": "In at 1.82 Å (5 O), In at 1.94 Å (5 O)", "Bader_charge_e": -0.43}], "H's_wavenumbers_cm⁻¹": [1653, 802, 555], "film's_change": {"furthest_move": "O by 1.17 Å", "move_over_0.5_Å": "1 O", "bonds_broken": "1 In–O", "bonds_made": "1 Ga–O"}, "atoms_within_3.5_Å_xyz": "H 0.00 0.00 0.00; In -0.78 1.36 -0.93; In 1.12 -1.54 0.39; O -0.47 1.81 1.44; O 2.43 -0.16 -0.72; O 0.38 -2.04 -1.49; Ga 1.12 1.12 2.30; O -2.64 0.39 -0.85; O 1.76 -0.59 2.19; O -0.44 0.31 -2.86; In 1.47 -0.67 -2.70; O -0.14 -2.96 1.29; O 0.91 2.95 -1.11; O 2.18 2.29 1.25; In 2.71 1.85 -0.94", "formation_energy_eV": {"r²SCAN": 1.44, "HSE06": 1.29, "DD-PBE0": 0.97, "HISS": 0.89, "HSE06, relaxed": 1.26}}, {"hydrogen_is": "H on metal", "hydrogen": [{"nearest_O_Å": 2.408, "its_metals": "In at 1.71 Å (4 O), In at 2.20 Å (5 O)", "Bader_charge_e": -0.36}], "H's_wavenumbers_cm⁻¹": [1879, 652, 370], "film's_change": {"furthest_move": "O by 1.55 Å", "move_over_0.5_Å": "2 O", "bonds_broken": "1 In–O", "bonds_made": "1 In–O"}, "atoms_within_3.5_Å_xyz": "H 0.00 0.00 0.00; In -0.71 0.63 1.42; In 0.96 -1.01 -1.70; O 2.00 0.82 -1.06; O -1.12 -0.77 -2.00; O 0.05 -2.64 -0.31; O -2.14 -1.01 1.52; O 0.98 1.88 1.88; In -2.01 -1.97 -0.51; O 1.74 -1.43 1.84; In 2.78 1.24 0.82; O -2.48 1.79 1.11; O -0.31 2.15 -2.45; Ga -1.51 0.81 -2.81; Ga 0.77 -2.93 1.38", "formation_energy_eV": {"r²SCAN": 1.6, "HSE06": 1.44, "DD-PBE0": 1.11, "HISS": 0.99, "HSE06, relaxed": 1.39}}], "level_(+1/−1)_with_H⁻_alone_at_−1,_from_the_conduction_edge_eV": {"r²SCAN": 1.57, "HSE06": 1.44, "DD-PBE0": 1.12, "HISS": 1.11, "HSE06, relaxed": 1.4}, "methods_agree_on_its_sign": true, "lowest_hydroxyls_beside_two_trapped_electrons_at_charge_−1,_from_375_starts": [{"hydrogen_is": "a hydroxyl", "hydrogen": [{"nearest_O_Å": 0.99, "next_O_Å": 1.7, "between_those_O_Å": 2.68, "nearest_O's_metals": "In at 2.08 Å (5 O), In at 2.24 Å (6 O)", "Bader_charge_e": 0.62}], "trapped_electrons": {"of_the_highest_filled_level": "In with 3 O has 28% (and gains 0.86 e), In with 5 O has 8% (and gains 0.18 e)", "closest_of_those_metals": "In–In at 2.80 Å, against 3.70 in the perfect film"}, "H's_wavenumbers_cm⁻¹": [3209, 1224, 774], "film's_change": {"furthest_move": "In by 2.29 Å", "move_over_0.5_Å": "2 In and 1 O", "bonds_broken": "4 In–O and 1 Ga–O", "bonds_made": "3 In–O and 1 Ga–O"}, "atoms_within_3.5_Å_xyz": "H 0.00 0.00 0.00; O 0.11 0.80 -0.57; O -0.41 -1.43 0.83; In -0.24 2.50 0.57; In 0.79 -0.21 -2.46; O -1.01 -1.37 -2.06; O 1.67 -1.88 -1.54; In -0.24 -2.90 -0.68; In -2.16 -0.96 1.83; Ga -2.64 -0.60 -1.79; In 0.95 -2.09 2.30; O 3.09 1.17 0.55; O -1.49 0.62 2.98; O -3.31 -0.89 -0.11; O -2.37 2.41 0.90", "formation_energy_eV": {"r²SCAN": 0.36, "HSE06": 0.05, "DD-PBE0": -0.26, "HISS": -0.28, "HSE06, relaxed": 0.0}, "notes": ["Here, in r²SCAN, the highest filled level lies over the conduction edge or within 0.3 eV of it, so in a larger cell the band may take its electrons.", "The film doesn't go back once this form is undone, but in r²SCAN stays 1.62 eV over where it began, which could hide a gain of its own."]}], "that_level_with_the_lower_of_H⁻_and_a_hydroxyl_beside_two_trapped_electrons_eV": {"r²SCAN": 1.02, "HSE06": 0.81, "DD-PBE0": 0.5, "HISS": 0.53, "HSE06, relaxed": 0.77}, "methods_agree_on_that_one's_sign": true, "note_on_it": "In r²SCAN it rests on a shallow trap, whose electrons the band may take in a larger cell.", "notes": ["The defect was undone at 84 minima of charge +1, and the film gained under 0.05 eV at each."], "run_times": ["rough r²SCAN relaxations of a search, in our DFT code, 182 runs (180 to 181 atoms): 149 to 4,885 s each on 4 vCPUs (AMD EPYC, Intel Xeon).", "r²SCAN single points at the search's sites, with the search for lower states, in our DFT code, 5 runs (181 atoms): 64 to 123 s each on one H100.", "r²SCAN relaxation and single point, in our DFT code, 7 runs (180 to 181 atoms): 188 to 800 s each on 8 vCPUs (AMD EPYC, Intel Xeon).", "single points in HSE06, DD-PBE0, HISS, with the search for lower states, in our DFT code, 23 runs (180 to 181 atoms): 41 to 66 s each on one H100.", "HSE06 relaxation and single point, in our DFT code, 6 runs (180 to 181 atoms): 23 to 38 s each on one H100.", "rough r²SCAN relaxations of a search, in our DFT code (180 atoms): 46 s on 8 vCPUs (AMD EPYC).", "single points in r²SCAN, HSE06, DD-PBE0, HISS, with the search for lower states, in our DFT code (180 atoms): 147 s on one H100.", "single points in HSE06, with the search for lower states, in our DFT code (180 atoms): 44 s on one H100.", "the whole cell's rough r²SCAN force constants, by finite differences, in our DFT code, 20 runs (181 atoms): 148 to 323 s each on one H100.", "r²SCAN saddle search and single point, in our DFT code, 18 runs (181 atoms): 225 to 766 s each on 8 vCPUs (AMD EPYC, Intel Xeon).", "HSE06 saddle search and single point, in our DFT code, 18 runs (181 atoms): 32 to 80 s each on one H100.", "the molecule H₂ in each method, in our DFT code (2 atoms): 44 s on one H200.", "r²SCAN force constants by finite differences, in our DFT code, 5 runs (181 atoms): 209 to 1,110 s each on 8 vCPUs (AMD EPYC, Intel Xeon).", "single points in HSE06, DD-PBE0, HISS, with the search for lower states, in our DFT code (181 atoms): 1,620 s on 16 vCPUs (AMD EPYC 9755)."]}